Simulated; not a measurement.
{"formula": "HgCd2Te3", "space_group": "Cc", "property": "band gap", "method": {"name": "HSE06, without phonons or spin–orbit coupling, but for the values that name the coupling", "program": "dft", "known_error": "In our tests on 150 semiconductors to which it gave 1 to 4 eV, HSE06 missed the measured gap by 0.3 eV on average, and was up to about 1 eV too narrow in ionic ones."}, "notes": ["The change that spin–orbit coupling makes to the gap is from HSE06 made self-consistent with it.", "In our tests on 16 gaps under 4 eV, HSE06 with the coupling was 0.2 eV narrower than measured on average, and it can be 1 eV narrower in an ionic crystal.", "The remaining notes are on the crystal's structure and ground state.", "The ground state's two gaps alone don't show whether spin–orbit coupling has inverted the bands."], "structure": {"cell": {"a": 7.985, "b": 13.828, "c": 7.989, "beta": 109.52}, "sites": [["Hg", "4a", 0, 0.0832, 0], ["Cd", "4a", -0.0007, 0.4168, 0.0005], ["Cd", "4a", 0.0006, 0.25, 0.5005], ["Te", "4a", 0.3744, 0.4164, 0.1247], ["Te", "4a", 0.3751, 0.2497, 0.6261], ["Te", "4a", 0.3759, 0.0835, 0.126]], "relaxed_in": "r²SCAN+rVV10", "starting_structure": "a calculated one from the Alexandria database"}, "values": {"band_gap_eV": 1.01, "gap_type": "direct", "valence_top_at": "Γ", "conduction_bottom_at": "Γ", "least_direct_gap_eV": 1.01, "band_gap_with_spin_orbit_eV": 0.71, "least_direct_gap_with_spin_orbit_eV": 0.71}, "ground_state": {"method": "r²SCAN+rVV10", "program": "dft", "energy_above_hull_meV_per_atom": 4, "band_gap_eV": 0.61, "band_gap_with_spin_orbit_eV": 0.35, "magnetic_order": "none"}, "run_times": {"this_property": ["HSE06 single point with band energies (12 atoms, 36 k-points, bands at 1 k-point): 61 s on 32 vCPUs (AMD EPYC).", "HSE06 single point with band energies, 2 runs (12 atoms, bands at 1 k-point): 48 s (12 k-points) and 50 s (3×3×3 k-mesh) on 16 vCPUs (AMD EPYC).", "HSE06+SOC single point (12 atoms, 3×3×3 k-mesh): 2.3 min on 32 vCPUs (AMD EPYC).", "Together these used 2.2 vCPU-hours."]}}